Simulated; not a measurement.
{"formula": "Ba5Al5Pb", "space_group": "P-6m2", "property": "electron–phonon coupling and superconductivity", "method": {"name": "Harmonic phonons and their coupling to the electrons by linear response in PBEsol, with spin–orbit coupling, and then the isotropic Eliashberg equations, with an assumed μ* of 0.13, the conventional value (arXiv:cond-mat/9604124), which we take at the phonons' root mean square energy", "program": "dft", "known_error": "In our tests on 11 heavy superconductors it gave 0.4 to 3.4 times the measured transition temperatures, and typically 0.8 times."}, "notes": ["The mesh of phonons stands for a supercell 11 Å wide. The electrons' smearing of 0.4 eV, with which the phonons were calculated, can hide a weak charge-density wave. For the sums over the Fermi surface, the phonons and their coupling were interpolated onto a much denser mesh.", "A transition temperature of zero means that none was found down to 0.1 K.", "Our own script gets the gap at 0 K, which is Δ and not 2Δ, from the isotropic transition by Mitrović's fit, the coherence length from that gap, and the penetration depth from λ and the plasma energy, as means over directions for a crystal without defects.", "It's in PBEsol since we don't run r²SCAN's linear response with spin–orbit coupling."], "caution": "Some of these results are doubtful; see the notes after them.", "values": {"electron_phonon_coupling_lambda": 0.4, "lambda_by_the_element_that_moves": {"Ba": 0.21, "Al": 0.14, "Pb": 0.05}, "three_lowest_branches_share_of_lambda_percent": 17, "most_strongly_coupled_share_of_the_zone_that_gives_half_of_lambda_percent": 43, "superconducting_temperature_K": 0.17, "superconducting_temperature_at_other_mu_star_K": {"0.10": 0.41, "0.16": 0}, "superconducting_temperature_anisotropic_K": 0.18, "superconducting_temperature_by_mcmillans_formula_K": 0.21, "superconducting_temperature_by_allen_and_dynes_formula_K": 0.22, "superconducting_gap_meV": 0.026, "london_penetration_depth_nm": 110, "coherence_length_nm": 2100, "sommerfeld_coefficient_with_phonon_enhancement_mJ_per_K2_per_mol_of_formula_units": 15, "states_of_both_spins_at_fermi_level_per_eV_per_atom": 0.41, "plasma_energy_eV": 2.2, "root_mean_square_fermi_speed_1e6_m_per_s": 0.37, "coupling_weighted_logarithmic_mean_phonon_energy_meV": 10, "coupling_weighted_root_mean_square_phonon_energy_meV": 15, "lambda_times_mean_square_phonon_energy_meV2": 90, "phonon_energy_below_which_half_of_lambda_lies_meV": 9.7, "highest_phonon_energy_meV": 39}, "structure": {"cell": {"a": 6.076, "c": 11.281}, "sites": [["Ba", "1a", 0, 0, 0], ["Ba", "2h", "1/3", "2/3", 0.3286], ["Ba", "2i", "2/3", "1/3", 0.2025], ["Al", "2g", 0, 0, 0.3258], ["Al", "3k", 0.8221, 0.1779, 0.5], ["Pb", "1c", "1/3", "2/3", 0]], "relaxed_in": "r²SCAN", "starting_structure": "a calculated one from the Materials Project"}, "ground_state": {"method": "r²SCAN", "program": "dft", "energy_above_hull_meV_per_atom": 0, "magnetic_order": "none"}, "notes_on_the_results": {"notes": ["The values aren't for the structure given, but for the one to which it relaxes again in PBEsol without spin–orbit coupling, where its volume is 4.7% smaller.", "The anisotropic transition temperature is from equations that let the gap vary over the Fermi surface, and follow the density of states away from the Fermi level. At a quarter of that temperature, the middle 90% of the states at the Fermi level have gaps of 0.019 to 0.030 meV, a spread of 44% of their mean. With a transition under 1 K, that spread is unsure, and isn't among the values.", "With an eighth of the points on the mesh for the Fermi surface, λ comes out 1% lower, and the transition within 0.1 K. The full mesh's density of states is within 3% of the converged one. The phonons' own mesh wasn't refined. At q = (0, 0, 0.5) and q = (0.5, 0, 0.5) in the reciprocal axes of the cell that is given, where a distortion would double the primitive cell, the phonons are merely interpolated, so an instability there could be missed."]}, "run_times": {"this_property": ["PBEsol single point, 2 runs (11 atoms): 18 s (32 k-points) and 44 s (405 k-points) on 4 vCPUs (Intel Xeon).", "PBEsol relaxation (11 atoms, 144 k-points, 5 steps): 32 s on 4 vCPUs (Intel Xeon).", "PBEsol+SOC DFPT electron–phonon coupling with its ground state, Boltzmann resistivity and Eliashberg equations (11 atoms, 108 k-points, 4-point q-mesh, 2,048-point fine k- and q-mesh): 92 min on 60 vCPUs (Intel Xeon).", "Together these used 92 vCPU-hours."]}}